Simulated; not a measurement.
{"formula": "LaZn3P3", "space_group": "P6_3/m", "property": "large polarons", "method": {"name": "r²SCAN, by Fröhlich's model and Feynman's solution of it, from the band masses, the Born charges and the vibrations at Γ", "program": "dft", "known_error": "In our tests on six simple semiconductors and halides, the electrons' coupling lay within 20% of the value that follows from measurements in five (listed by Devreese, arXiv:cond-mat/0004497) and was half of it in CuCl (whose measured phonon we took from memory), and holes, edges of d or f bands and compounds of Pb, Bi or Po weren't tested."}, "notes": ["Masses are in electron masses, at the polar phonons' energy from each band edge, and α is the Fröhlich coupling. The model leaves out short-range forces, which can trap a carrier whatever its α."], "caution": "Some of these results are doubtful; see the notes after them.", "structure": {"cell": {"a": 9.569, "c": 3.969}, "sites": [["La", "2c", "1/3", "2/3", 0.25], ["Zn", "6h", 0.3543, 0.0368, 0.25], ["P", "6h", 0.4152, 0.305, 0.25]], "relaxed_in": "r²SCAN", "starting_structure": "a calculated one from the Alexandria database"}, "values": {"electron_frohlich_coupling": 0.73, "electron_polaron_binding_meV": 21, "electron_polaron_mass_m_e": 0.52, "hole_frohlich_coupling": 0.61, "hole_polaron_binding_meV": 17, "hole_polaron_mass_m_e": 0.34, "mean_longitudinal_polar_phonon_meV": 28}, "ground_state": {"method": "r²SCAN", "program": "dft", "energy_above_hull_meV_per_atom": 33, "magnetic_order": "none"}, "notes_on_the_results": {"notes": ["ε∞ is 10.65 and ε₀ is 20.3, and 1/ε∞ − 1/ε₀, as a mean over directions, is 0.0448. The longitudinal polar modes that screen most lie between 13 and 46 meV. One mean stands for them only roughly.", "Electrons, at M: the conductivity mass is 0.45, and α uses ⟨√m⟩² = 0.50. Summed over the polar modes, α is 0.73, and with a mean phonon of 28 meV the length √(ħ/2mω) is 16.5 Å. The polaron is bound by 20.6 meV, and its mass is 0.52. With the band's anisotropy, the coupling is taken to add to the polaron's mass as α = 0.83 would in a round band. By direction and band, the masses run from about 0.29 to 1.4 or more, so one mass stands for them only roughly.", "Holes, at Γ: the conductivity mass is 0.30, and α uses ⟨√m⟩² = 0.35. Summed over the polar modes, α is 0.61, and with a mean phonon of 28 meV the length √(ħ/2mω) is 19.9 Å. The polaron is bound by 17.1 meV, and its mass is 0.34. With the band's anisotropy, the coupling is taken to add to the polaron's mass as α = 0.70 would in a round band. By direction and band, the masses run from about 0.15 to 0.58 or more, so one mass stands for them only roughly.", "The lowest vibration at Γ, at 6i cm⁻¹, is too near zero to tell whether the crystal would distort.", "With so narrow a calculated gap, ε∞ and a light band's mass can be far off, and the polarons' values with them.", "The remaining notes are on the crystal's structure and ground state.", "The crystal lies 33 meV per atom above another structure of this formula, one built by analogy with a form of LaZn₃As₃, in space group Pnma.", "At its size, the gap in r²SCAN is typically 20 to 40% too narrow, by our tests, and can be under half the real one."]}, "run_times": {"this_property": ["r²SCAN DFPT Γ-point phonons, permittivity and Born charges with their ground state (14 atoms, 128 k-points, further k-points of its own for the field's response): 2.0 min on 16 vCPUs (Intel Xeon).", "r²SCAN single point with band energies, 2 runs (14 atoms, 128 k-points): 11 s (bands at 49 k-points) and 17 s (bands at 91 k-points) on 16 vCPUs (Intel Xeon).", "Together these used 39 vCPU-minutes."]}}